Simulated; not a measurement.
{"formula": "YbIrO3", "space_group": "Cmcm", "property": "magnetic ground state among collinear orders", "method": {"name": "r²SCAN", "program": "dft", "known_error": "On compounds of Ce, Yb and the actinides in our tests, it told rightly whether a magnet has a net moment or is an antiferromagnet in 29 of 41, and gave moments to 30 of 43 that have no magnetic order. Its competing phases and elements may have used any of our builds. Put on one zero, their energies agreed within 0.13 meV per atom in nine of ten, but about one magnetic run in fifty ended in another state."}, "notes": ["The moments are spins alone, and a site's is that within a sphere whose radius is about 0.4 of its atom's shortest bond.", "A label such as O1 counts that element's sites, in the structure's order.", "The values with spin–orbit coupling rest on a further run, with no atom moved and the spins started along c. All the others leave it out.", "r²SCAN binds trivalent Yb too weakly, by about 0.6 eV for each Yb atom beyond its usual error, and divalent YbCl₂ by 0.4, in our tests against measurement. It also puts Yb's filled 4f levels too high, which narrows the gap of a compound of divalent Yb or closes it.", "r²SCAN can give a metal moments that are too large, or that the real one lacks, and can choose the wrong order."], "caution": "Some of these results are doubtful; see the notes after them.", "values": {"magnetic_order": "ferromagnetic", "kind_of_order_is_decided_in_this_method": true, "net_moment_μB_per_formula_unit": 1.0, "magnetisation_T": 0.21, "site_moments_μB": {"Yb": 0.71, "Ir": 0.14, "O1": 0.07}, "spin_polarisation_at_fermi_level_percent": -93, "with_spin_orbit": {"sizes_of_spin_moments_μB": {"Yb": 0.62, "Ir": 0.11}, "net_spin_moment_μB_per_formula_unit": 0.85}, "without_it_on_the_same_k_points": {"sizes_of_spin_moments_μB": {"Yb": 0.69, "Ir": 0.15}, "net_spin_moment_μB_per_formula_unit": 1.0}}, "structure": {"cell": {"a": 3.224, "b": 9.595, "c": 7.219}, "sites": [["Yb", "4c", 0, 0.2462, 0.25], ["Ir", "4a", 0, 0, 0], ["O", "4c", 0, 0.907, 0.25], ["O", "8f", 0, 0.3673, 0.5485]], "relaxed_in": "r²SCAN", "starting_structure": "a calculated one from the Open Quantum Materials Database"}, "ground_state": {"method": "r²SCAN", "program": "dft", "energy_above_hull_meV_per_atom": 93}, "notes_on_the_results": {"notes": ["By their coarse meshes of k-points, the list's energies can be several meV off.", "The polarisation is averaged over about 0.1 eV, and is negative since it favours the minority spin.", "This is the lowest state found from 12 collinear starts. The list's distances and energies, per Yb, are from rougher runs with fewer k-points, on the structure relaxed from parallel spins. With the two compared states relaxed and with the full k-points, the best other state lies 6.6 meV per Yb higher. The list leaves out further states, from −5.0 up.", "The majority spin has a gap of 1.88 eV, with the Fermi level within 0.05 eV of its lower edge.", "With an open 4f shell on Yb, the crystal may really have a gap: in our tests r²SCAN left none in NaYbS₂, to which HSE06 gave 2.2 eV."]}}